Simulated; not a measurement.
{"formula": "BaSn2Ge2", "space_group": "I4/mmm", "property": "Mössbauer parameters", "of": {"nucleus": "119Sn"}, "method": {"name": "r²SCAN", "program": "dft", "known_error": "In our tests its isomer shifts missed 27 measured ones by 0.12 mm/s on average, and its splittings were typically a quarter off, and too large for tin(II)."}, "notes": ["The parameters are for atoms at rest. Velocities are for the γ ray of 23.87 keV. The splitting has the sign of eQVzz, for the excited level's tabulated quadrupole moment Q of −132 mb (Stone, IAEA, INDC(NDS)-0833, 2021).", "The isomer shift is against CaSnO₃ or SnO₂, from the density at the nucleus by a straight line that is fitted to the measured shifts of 27 sites. How well it ranks similar crystals hasn't been tested.", "Spin–orbit coupling is left out, which can move the gradients at and beside Sn. In our tests it moved some heavy elements' by next to nothing, and Bi's in Bi₂Se₃ by over half."], "values": {"sites": {"Sn": {"isomer_shift_mm_per_s": 2.56, "quadrupole_splitting_mm_per_s": 0.95, "Vzz_1e21_V_per_m2": -11.5, "asymmetry": 0, "Vzz_axis": "along c"}}}, "structure": {"cell": {"a": 5.045, "c": 11.244}, "sites": [["Ba", "2a", 0, 0, 0], ["Sn", "4d", 0, 0.5, 0.25], ["Ge", "4e", 0, 0, 0.3757]], "relaxed_in": "r²SCAN", "starting_structure": "a calculated one from the Alexandria database"}, "ground_state": {"method": "r²SCAN", "program": "dft", "energy_above_hull_meV_per_atom": 161, "magnetic_order": "none"}, "notes_on_the_results": {"notes": ["By Löwdin's projections, Sn's valence shell holds 1.51 s and 2.40 p electrons, of which the p orbital along the axis of Vzz holds 0.93 electrons, and the two across it 0.73 each on average. These counts move charge from anions to cations, so they compare only between sites with like neighbours, and to about 0.03 electron. In our tests an imbalance of under 0.2 electron followed the gradient poorly. In a few test crystals an s electron was worth about +3.6 mm/s of shift, and a p electron −0.4."]}, "run_times": {"this_property": ["r²SCAN single point with electric field gradients (5 atoms, 3,200 k-points): 10 s on 16 vCPUs (AMD EPYC).", "r²SCAN single point with electric field gradients (5 atoms, 1,600 k-points): 17 s on 4 vCPUs (AMD EPYC).", "r²SCAN single point (5 atoms, 600 k-points): 12 s on 4 vCPUs (AMD EPYC).", "Together these used 4.6 vCPU-minutes."]}}